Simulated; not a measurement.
{"formula": "V5FeIr4", "space_group": "P4/mmm", "property": "magnetocrystalline anisotropy and orbital moments", "method": {"name": "r²SCAN with spin–orbit coupling, in the projected form, by second variation, summed by tetrahedra", "program": "dft", "known_error": "On 20 ferromagnetic metals in our tests, given their measured structures and orders, it had the measured easy direction for 16 and the anisotropy constant within a factor of two for 10, but another order can reverse its sign. r²SCAN has no unique form for spins that can tilt. On 60 random magnets with small cells, in the DFT code but with smearing, older PAW data and coarser k-meshes, the spin–orbit part in its multicollinear form, which we trust less, differed from the projected form's by a median of 21%, and had the other sign for 6. In the projected form, second variation came within 10% of self-consistent runs for 56 of the 58 of those that had both."}, "notes": ["The anisotropy is for 0 K, and includes the dipolar energy. We haven't tested the orbital moments against measurements.", "The remaining notes are on the crystal's structure and ground state.", "r²SCAN puts the magnetic metals Cr, Fe and Co too low in energy beside many of their compounds, so one that has been made can seem unstable, most of all where that element is among its competing phases.", "r²SCAN can give a metal moments that are too large, or that the real one lacks, and can choose the wrong order."], "caution": "Some of these results are doubtful; see the notes after them.", "values": {"anisotropy_constant_MJ_per_m3": 0.003, "anisotropy_energy_meV_per_magnetic_atom": 0.0013, "easy_axis": "c", "direction_is_clear_of_the_k_point_error": false, "orbital_moments_μB": {"spins along c": {"V1": 0.054, "V2": 0.009, "V3": 0.0, "Fe": 0.04, "Ir1": -0.004, "Ir2": 0.009}, "spins along a": {"V1": 0.018, "V2": -0.006, "V3": 0.004, "Fe": 0.037, "Ir1": 0.012, "Ir2": 0.01}}}, "structure": {"cell": {"a": 2.771, "c": 17.418}, "sites": [["V", "1a", 0, 0, 0], ["V", "2g", 0, 0, 0.2069], ["V", "2g", 0, 0, 0.4118], ["Fe", "1d", 0.5, 0.5, 0.5], ["Ir", "2h", 0.5, 0.5, 0.1021], ["Ir", "2h", 0.5, 0.5, 0.3123]], "relaxed_in": "r²SCAN", "starting_structure": "a calculated one from the Alexandria database"}, "ground_state": {"method": "r²SCAN", "program": "dft", "energy_above_hull_meV_per_atom": 107, "magnetic_order": "ferrimagnetic", "kind_of_order_is_decided_in_this_method": false}, "notes_on_the_results": {"notes": ["In the calculated order, spins are parallel out to 8.76 Å, and opposed in all of the Fe–V1 pairs at 8.93 Å and in all at 9.75 Å. That leaves out the V atoms with smaller moments. An element's sites are numbered as they come in the structure. The real crystal's pattern can be another.", "Spin–orbit coupling is added to the collinear state by second variation. In r²SCAN the spin moments within atomic spheres are V1 0.78, V2 0.24, V3 0.41, Fe −2.01 μB. The magnetic atoms are taken to be those of V1 and Fe.", "The easy axis comes out as c. Spins at right angles to it, along a, cost 0.001 meV per magnetic atom more, so K = 0.003 MJ/m³, to within about 0.098 from the k-points and how they are summed. K is too near its error, so which direction is easier isn't settled.", "In meV per magnetic atom, the energy along a less that along c is made of +0.0094 from spin–orbit coupling in second variation with smearing, +0.0204 from removing the smearing and −0.0286 from the dipolar fields between the atoms (without a sample's shape). Half the change in each element's spin–orbit energy is V −0.0226, Fe −0.0467, Ir +0.0230. That splits what two elements cause together equally between them, and would add up to the first part if second order were exact. Here the shares add up to −0.0462, which is far from it, so they are at best a rough guide to which element causes the anisotropy.", "Orbital moments are means over a site's atoms, projected on orthogonalised (Löwdin) atomic orbitals, in second variation, and positive where parallel to the atom's spin.", "The elements' parts add up to far more than the first part, as second order isn't enough, so second variation may be far off a self-consistent result.", "The dipolar part is summed over the spin density of the run without spin–orbit coupling. It leaves out each atom's field on itself, taking an atom to be all the points that lie nearest to it.", "In its projected form, r²SCAN sees the spin density only along the direction that is being tested, so a tilt of the spins away from that direction has no exchange field.", "The moments in this calculation differ from the ground state's by up to 0.20 μB, so it may be in another electronic state, with another anisotropy.", "By the DFT code's own check, second variation's spin–orbit part may be off even in sign, through terms of higher order in the coupling or too coarse a k-mesh.", "The finest k-mesh has 13,689 points. The directions' energies are summed on it by tetrahedra, which have no smearing but converge more slowly with the k-mesh. The density, the spin and orbital moments and the elements' shares have a Gaussian smearing of 0.1 eV. The PAW data and the cutoff, of 627 eV, are the defaults of the DFT code.", "The remaining notes are on the crystal's structure and ground state.", "The magnetic order is undecided, since the lowest states are too close to rank with confidence."]}, "run_times": {"this_property": ["r²SCAN single point (10 atoms, 507 k-points, spin-polarised): 36 s on 4 vCPUs (Intel Xeon).", "NumPy and SciPy, dipolar sum over the spin density: 5 s on 4 vCPUs (Intel Xeon).", "r²SCAN single point with force-theorem magnetic anisotropy, continued from the converged state, 2 runs (10 atoms, 507 k-points, spin-polarised): 6.1 min (4,056-point k-mesh for the non-self-consistent bands) and 13 min (13,689-point k-mesh for the non-self-consistent bands) on 4 vCPUs (Intel Xeon).", "Together these used 80 vCPU-minutes."]}}